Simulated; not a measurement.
{"step": "HCOOH* → HCO* + OH*", "covered_by": "PhEt*, 3 in the cell, or 1.8 a nm²", "abbreviations": {"PhEt": "ethylbenzene, C8H10"}, "face": "Ru(10-15)", "about": "Part of a network of reactions for the thermal atomic layer deposition of Ru on itself. The slab was cut from the crystal at rev-vdW-DF2's lattice (a = 2.711, c = 4.276 Å), and is 7.2 Å thick, with its lowest 50% of atoms held. It has narrow (0001) terraces, between steps of both close-packed sorts. In rev-vdW-DF2's tests of this slab with Cl, CO and an adatom, a finer k-mesh than the energies' moved an energy of adsorption by up to 0.01 eV (0.6%), a wider cell (where the site was the same) by 0.01 eV (0.6%), and more held layers by 0.13 eV (7.0%), where the percentages are of those energies' mean size.", "method": "Plane-wave PAW DFT in our DFT code. rev-vdW-DF2 made the structures and vibrations, from starts that learned potentials proposed, and r²SCAN+rVV10, optB88-vdW and RPBE are single points on those structures. optB88-vdW is close kin to rev-vdW-DF2, so their agreement shows little. RPBE has no dispersion, so it binds large fragments too weakly, to the slab and to each other. A star marks what is adsorbed. Energies are electronic, with no zero-point energy unless they say so. PET-MAD ran with D3 dispersion. The slab is Ru100, with its lowest 50 atoms held, in a cell of 1.69 nm² by 25 Å, with a dipole correction. Its k-mesh is 2×2 shifted for structures and 2×2 shifted for energies, which are extrapolated from a Gaussian smearing of 0.2 eV. Each energy had a search for lower electronic states. rev-vdW-DF2's also tested for a magnet, and the other methods have spin only where it found one. In a bond or a structure the slab's atoms are marked (s) and the layer's (l), and z is from the slab's highest atom under the layer alone. Atoms count as bonded within 1.22 times the sum of their covalent radii plus 0.1 Å, and hollows of different stacking aren't told apart. Wavenumbers are with the slab held still, so by the reduced mass the stretch of a bond to one of its atoms is too low, by up to about half where that atom is much the lighter. The layer is held still too, so the stretch of a heavy atom's bond to one of its light atoms can be several times too low. The layer's copies are spectators, and whatever the equation names is added to them. Every structure has that same count, which stay whole on the slab but are arranged anew, and its energy is taken against the layer alone, as its own search arranged it, which needn't be the lowest way. What is added can squeeze the spectators into the rest of a small cell, which can cost more than on a wide face at this coverage. Only a metal atom that is added, bare or in a complex, may bond to spectators, and not if one of its ligands is their like. Any other bond to one counts as another species, and so as another step. Whether such a layer would form, or last at a process's temperature, isn't tested here. Each reactant and product is at its lowest found, in a cell of its own with the whole layer.", "the_layer_alone_in_rev-vdW-DF2": {"copies_by_their_bonds": {"C to 1 Ru (×6)": 2, "C to 1 Ru (×5)": 1}}, "search": "The learned potential PET-MAD began 18 scans and 40 guesses with the bonds half made, tried tops in 64 further arrangements of the spectators, and refined the lowest. DFT tried 3 of its lowest paths, and a lower one may exist. Moves between sites, of the spectators too, are taken to be faster than the step.", "known_errors": ["Against 15 barriers of small molecules on Ru, Rh, Ir and NiAl, derived from measurements (three are those of functionals that match molecular beams, one of them RPBE), the mean absolute error was 0.41 eV (46% of the mean size) in rev-vdW-DF2, 0.50 (55%) in r²SCAN+rVV10, 0.35 (39%) in optB88-vdW and 0.16 (18%) in RPBE. On average rev-vdW-DF2 put the 7 from the gas 0.56 eV (77%) too low, the 5 splittings on the surface 0.29 eV (31%) too low and the 3 recombinations 0.28 eV (22%) too high. In rev-vdW-DF2, 29 differences between them of over 0.2 eV (0.87 on average) were 58% off, and 86% had the right sign. So rev-vdW-DF2 missed our pass mark (0.2 eV and 25%, with differences under 50% off and 85% right in sign). RPBE met it. Trends between faces are barely tested. No measured case had a halogen, a precursor or a large ligand, or was on Mo or a silicide.", "That check is of clean faces. Among spectators only two values were checked, water's binding among O on Ru and CO's barrier to burning among O on Rh (with 0.44 of a layer, against the measured 0.5), and the mean absolute error was 0.18 eV (20% of the mean size) in rev-vdW-DF2, 0.33 (37%) in r²SCAN+rVV10, 0.18 (21%) in optB88-vdW and 0.27 (30%) in RPBE. These are too few for a pass.", "A lower arrangement may exist. A fragment that is no step's reactant has seldom had such a start.", "Of 161 random states and tops on covered faces, a search twice as long from another seed found one lower by over 0.1 eV for 29 (18%), by 1.12 eV at most, and only a higher one for 25. It found one for 1 of the 2 that had none.", "In 14 random cases with no spin in the narrower cells, VASP's r²SCAN+rVV10 gave the saddles' heights over their two ends within 0.008 eV of this program's on average (1.0% of their mean size), and 0.04 eV at worst."], "outcome": "The top is a saddle that was converged on DFT's forces, with a negative curvature along its mode. DFT relaxations from its two sides gave the structures before and after it. Those could stop at 0.05 eV/Å, so either may be a shelf and no true minimum.", "top_above_the_reactants_eV": {"covered": {"rev-vdW-DF2": 0.28, "r²SCAN+rVV10": 0.28, "optB88-vdW": 0.23, "RPBE": 0.55, "range": "0.32 eV, 96% of their mean size (0.05 eV without RPBE)"}, "clean": {"rev-vdW-DF2": 0.44, "r²SCAN+rVV10": 0.48, "optB88-vdW": 0.39, "RPBE": 0.43}}, "top_above_the_free_molecule_eV": {"covered": {"rev-vdW-DF2": -0.95, "r²SCAN+rVV10": -1.19, "optB88-vdW": -1.03, "RPBE": 0.23, "range": "1.42 eV, 167% of their mean size (0.24 eV without RPBE)", "signs": "differ, but only by RPBE's"}, "clean": {"rev-vdW-DF2": -0.87, "r²SCAN+rVV10": -1.12, "optB88-vdW": -0.9, "RPBE": -0.1}}, "top_above_the_products_eV": {"covered": {"rev-vdW-DF2": 1.03, "r²SCAN+rVV10": 1.08, "optB88-vdW": 1.0, "RPBE": 1.39, "range": "0.39 eV, 35% of their mean size (0.08 eV without RPBE)"}, "clean": {"rev-vdW-DF2": 1.48, "r²SCAN+rVV10": 1.64, "optB88-vdW": 1.36, "RPBE": 1.17}}, "reaction_energy_eV": {"covered": {"rev-vdW-DF2": -0.75, "r²SCAN+rVV10": -0.79, "optB88-vdW": -0.76, "RPBE": -0.84, "range": "0.09 eV, 11% of their mean size (0.04 eV without RPBE)", "signs": "agree"}, "clean": {"rev-vdW-DF2": -1.05, "r²SCAN+rVV10": -1.16, "optB88-vdW": -0.97, "RPBE": -0.74}}, "rise_of_the_top_from_the_clean_face_eV": {"rev-vdW-DF2": -0.08, "r²SCAN+rVV10": -0.08, "optB88-vdW": -0.14, "RPBE": 0.33, "range": "0.47 eV, 298% of their mean size (0.06 eV without RPBE)", "signs": "differ, but only by RPBE's"}, "rates": {"about": "By transition-state theory, at kT/h over the highest in free energy of the top and the two sides, with no tunnelling, diffusion or count of equivalent paths. Where two fragments meet, a constant is per site, and is to be multiplied by both coverages. The adsorbate's atoms vibrate harmonically on a rigid slab, with imaginary modes and those under 50 cm⁻¹ raised to that, which understates the entropy of what is loosely bound. They leave out the layer's own vibrations and the entropy of its arrangements.", "°C": [200, 300, 400], "forward": {"rev-vdW-DF2_zero_point_change_to_the_top_eV": -0.06, "rev-vdW-DF2_prefactor_over_the_top_at_300_°C_per_s": "1.8e+12", "log10_rate_constant_per_s": {"rev-vdW-DF2": [9.8, 10.2, 10.6], "r²SCAN+rVV10": [9.8, 10.2, 10.6], "optB88-vdW": [10.3, 10.7, 10.9], "RPBE": [7.0, 7.9, 8.6], "range": [3.3, 2.8, 2.3], "range_without_RPBE": [0.5, 0.5, 0.3]}}, "backward": {"rev-vdW-DF2_zero_point_change_to_the_top_eV": 0.03, "rev-vdW-DF2_prefactor_over_the_top_at_300_°C_per_s": "1.4e+12", "log10_rate_constant_per_s": {"rev-vdW-DF2": [0.9, 2.9, 4.2], "r²SCAN+rVV10": [0.4, 2.5, 3.9], "optB88-vdW": [1.3, 3.2, 4.5], "RPBE": [-2.9, -0.3, 1.6], "range": [4.2, 3.5, 2.9], "range_without_RPBE": [0.9, 0.7, 0.6]}}, "from_the_gas": {"about": "Of an ideal gas that is trapped at every collision, and then either leaves or takes this step, on 15 sites a nm². It assumes a free way to where the path begins, which may be a ready hole in the layer, so the real chance may be orders of magnitude lower.", "collisions_per_site_and_s_at_10_Pa": [12000.0, 11000.0, 10000.0], "log10_chance_per_collision_if_the_way_in_is_free": {"rev-vdW-DF2": [0.0, 0.0, 0.0], "r²SCAN+rVV10": [0.0, 0.0, 0.0], "optB88-vdW": [0.0, 0.0, 0.0], "RPBE": [-6.7, -6.3, -5.9], "range": [6.7, 6.3, 5.9], "range_without_RPBE": [0.0, 0.0, 0.0]}}}, "in_rev-vdW-DF2": {"apart": {"HCOOH*": "O to 1 Ru (×2); C to 1 Ru", "HCO*": "C to 2 Ru; O to 1 Ru", "OH*": "O to 2 Ru"}, "along_the_path": {"before": {"eV_against_the_top_on_the_structures_mesh": -0.19, "parting_C2–O4_Å": 1.51, "bonded": "O to 1 Ru (×2); C to 1 Ru"}, "top": {"eV_against_the_top_on_the_structures_mesh": 0.0, "parting_C2–O4_Å": 2.02, "bonded": "O to 1 Ru (×2); C to 1 Ru"}, "after": {"eV_against_the_top_on_the_structures_mesh": -0.33, "parting_C2–O4_Å": 3.21, "bonded": "O to 1 Ru (×2); C to 2 Ru"}}, "at_the_top": {"bonds_to_the_slab_Å": {"O1–Ru(s)": [2.09], "C2–Ru(s)": [2.06], "O4–Ru(s)": [2.1]}, "own_bonds_Å": {"O1–C2": 1.29, "C2–H3": 1.11, "O4–H5": 0.98}, "bader_charge_e": -0.87, "bader_charges_e": {"O1": -1.09, "C2": 0.65, "H3": 0.03, "O4": -0.99, "H5": 0.52}, "work_function_eV": {"the_layer_alone": 3.6, "with_it": 3.64}, "wavenumbers_cm-1": "231i 127 146 198 353 364 382 486 621 719 846 1209 1276 2814 3592", "to_the_nearest_spectators_Å": ["H3–H(l) 2.04", "H5–H(l) 2.44", "O4–H(l) 2.48"], "structure_Å": "O1 0.00 0.00 1.92; C2 -0.27 1.24 1.71; H3 -0.32 1.88 2.63; O4 1.54 2.00 1.24; H5 2.11 1.28 1.57; Ru(s) -0.07 -0.66 -0.06; Ru(s) -1.27 1.74 -0.02; Ru(s) 1.23 1.62 -0.80; H(l) -1.19 3.70 2.31; H(l) 4.35 0.34 1.85; H(l) 1.85 4.45 1.36"}}, "notes": ["Some of the clean face's values are from a cell of another width."], "doubts": ["The barrier to getting through the layer from the gas has no estimate here, and may be what limits this step.", "Some of these results are doubtful; see the notes after them."], "notes_on_the_results": {"doubts": ["In rev-vdW-DF2 1 of 4 starts of HCOOH* didn't stay as they were. The lowest of those became COOH* + H*, 0.58 eV below the given state, which may be short-lived.", "In rev-vdW-DF2 1 of 5 starts of HCOOH* on the clean face didn't stay as they were. The lowest of those became COOH* + H*, 0.36 eV below the given state, which may be short-lived."]}, "run_times": ["a search for a fragment's layers with the learned potential PET-MAD (190 atoms): 4,506 s on 16 vCPUs (AMD EPYC).", "anneals by molecular dynamics, and relaxations with a learned potential, and not DFT (154 atoms): 36 s on one shared H100.", "relaxations with a learned potential, and not DFT (154 atoms): 2 s on one shared H100.", "rev-vdW-DF2 relaxation of a slab in our DFT code, 4 runs (154 atoms): 622 to 1,296 s each on 16 vCPUs (AMD EPYC).", "rev-vdW-DF2 single point on a slab in our DFT code, with a search for lower electronic states, 4 runs (154 to 159 atoms): 62 to 1,743 s each on 16 vCPUs (AMD EPYC, Intel Xeon).", "a search for a fragment's poses with the learned potential PET-MAD (105 atoms): 786 s on 16 vCPUs (AMD EPYC).", "a search for a step's saddles with the learned potential PET-MAD, 2 runs (105 to 159 atoms): 603 to 2,574 s each on 16 vCPUs (AMD EPYC).", "a search for a fragment's poses among spectators with the learned potential PET-MAD (159 atoms): 774 s on 16 vCPUs (AMD EPYC).", "rev-vdW-DF2 search for a saddle and its ends in our DFT code, with the learned potential PET-MAD choosing the steps (159 atoms): 2,720 s on 16 vCPUs (AMD EPYC).", "r²SCAN+rVV10 single point on a slab in our DFT code, with a search for lower electronic states, 2 runs (154 to 159 atoms): 461 to 522 s each on 16 vCPUs (AMD EPYC, Intel Xeon).", "optB88-vdW single point on a slab in our DFT code, with a search for lower electronic states, 2 runs (154 to 159 atoms): 121 to 244 s each on 16 vCPUs (AMD EPYC, Intel Xeon).", "RPBE single point on a slab in our DFT code, with a search for lower electronic states, 2 runs (154 to 159 atoms): 105 to 196 s each on 16 vCPUs (Intel Xeon).", "rev-vdW-DF2 force constants of an adsorbate by finite differences in our DFT code (159 atoms): 1,258 s on 16 vCPUs (AMD EPYC)."]}